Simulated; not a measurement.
{"formula": "ScZr3Rh12", "space_group": "P4/mmm", "property": "optical response and colour of a metal", "method": {"name": "r²SCAN", "program": "dft", "known_error": "In our tests on 21 metals, its reflectance near 633 nm missed the measured one by 4 percentage points in the median, but by 19 to 28 in copper, TiN and AuAl₂, and in an earlier test by 38 in VN."}, "notes": ["The spectrum is that of independent particles, without local fields or spin–orbit coupling. The free electrons' damping isn't calculated, but taken as 0.1 eV. The transitions between bands are smeared by 0.1 eV, and their lifetimes, which would smooth peaks and dips, are left out.", "A reflectance is a flat surface's at normal incidence, and the colour is that of its mirror reflection in daylight. They and ε are means over polarisations. The film is free-standing and has that mean ε, and the sunlight is AM1.5G. The sphere is far smaller than the wavelength, and a value for a range is a mean over photon energy. The dip is the lowest clear local minimum from 390 to 750 nm, and its place is only rough.", "The lowest plasmon is taken as the first energy at which ε₁ rises through zero with an ε₂ under 2, or under 5 if that zero is sharp. The strongest peak of energy loss can lie far higher. Over 8 eV ε₁ often grazes zero, so the plasmon can be many eV wide, and another zero could have counted. Its energy hasn't been tested against measurement."], "values": {"unscreened_plasma_energy_of_free_electrons_eV": 5.59, "least_unscreened_plasma_energy_over_polarisations_eV": 5.34, "polarisation_of_plasmon_and_onset": "none, as they are those of the mean ε", "lowest_plasmon_eV": 9.95, "interband_onset_eV": null, "reflectance_percent": {"450 nm": 54, "550 nm": 53, "633 nm": 69, "650 nm": 69}, "permittivity_at_633_nm": {"ε1": -13, "ε2": 23}, "dip_in_reflectance": {"wavelength_nm": 520, "reflectance_percent": 47}, "interband_ε2": {"0.5 eV": 21, "0.75 eV": 37, "1 eV": 65, "1.25 eV": 60, "1.5 eV": 41, "2 eV": 20, "3 eV": 20, "5 eV": 10}, "plasmonic_quality_−ε1/ε2_at_633_nm": 0.59, "colour_CIELAB": {"L*": 80, "a*": 12, "b*": 3, "C*": 12}, "sunlight_absorbed_by_an_opaque_piece_percent": 35, "daylight_through_a_10_nm_film_percent": 25, "width_of_hyperbolic_range_eV": 0.0, "absorption_of_a_small_sphere_in_water_um2_per_um3": {"400 to 700 nm": 13, "700 to 1350 nm": 2.9}, "mean_interband_ε2_from_800_to_2500_nm": 48}, "structure": {"cell": {"a": 3.924, "c": 15.67}, "sites": [["Sc", "1a", 0, 0, 0], ["Zr", "1b", 0, 0, 0.5], ["Zr", "2g", 0, 0, 0.2488], ["Rh", "1c", 0.5, 0.5, 0], ["Rh", "1d", 0.5, 0.5, 0.5], ["Rh", "2h", 0.5, 0.5, 0.2492], ["Rh", "4i", 0, 0.5, 0.1237], ["Rh", "4i", 0, 0.5, 0.3744]], "relaxed_in": "r²SCAN", "starting_structure": "a guess, made by putting other elements into another crystal's structure, and relaxing or resizing it with learned potentials"}, "ground_state": {"method": "r²SCAN", "program": "dft", "energy_above_hull_meV_per_atom": 2, "magnetic_order": "none"}, "notes_on_the_results": {"notes": ["The free electrons' plasma energy is 5.59 eV (5.7 across c and 5.3 along c). The mean ε₁ first rises through zero at 0.71 eV, but with an ε₂ of 36 that is too damped to count as a plasmon. The lowest zero that is sharp, or has little loss, is the plasmon at 9.95 eV.", "Up to 8 eV, the mean ε₂ of the transitions between bands has local peaks of 68 at 1.1 eV and 24 at 3.6 eV. It is already over 1 at 0.3 eV, the lowest energy that is looked at, so no onset is given. A clear window, in which it stays under 1 just above the plasmon, is looked for only where the plasmon lies under 5 eV.", "Between 0.5 and 5 eV, a small sphere of it in water absorbs with its most prominent peak at 2.28 eV, where its cross-section for each volume is 17 μm² per μm³ and ε is −2.2 + 14i for the polarisation that absorbs most. By 5 eV that cross-section has risen further, to 42. The sphere's plasmon needs ε₁ near −3.5 and a small ε₂.", "From 2.84 eV to 3.12 eV, ε₁ is negative for one polarisation and positive for another. But to count as hyperbolic it has to be larger in size than ε₂ in both, and no such range is 0.05 eV wide. Within that stretch it comes nearest at 3.10 eV, where ε is 0.65 + 19i across c and −0.63 + 17i along c."]}, "run_times": {"this_property": ["r²SCAN single point with independent-particle optics (16 atoms, 256 k-points, 128-point k-mesh for the optics, 284 bands, k·p interpolation between the k-points): 11 min on 4 vCPUs (Intel Xeon)."]}}